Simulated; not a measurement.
{"formula": "SrNiSn", "space_group": "P4/nmm", "property": "Mössbauer parameters", "of": {"nucleus": "119Sn"}, "method": {"name": "r²SCAN", "program": "dft", "known_error": "In our tests its isomer shifts missed 27 measured ones by 0.12 mm/s on average, and its splittings were typically a quarter off, and too large for tin(II)."}, "notes": ["The parameters are for atoms at rest. Velocities are for the γ ray of 23.87 keV. The splitting has the sign of eQVzz, for the excited level's tabulated quadrupole moment Q of −132 mb (Stone, IAEA, INDC(NDS)-0833, 2021).", "The isomer shift is against CaSnO₃ or SnO₂, from the density at the nucleus by a straight line that is fitted to the measured shifts of 27 sites. How well it ranks similar crystals hasn't been tested.", "Spin–orbit coupling is left out, which can move the gradients at and beside Sn. In our tests it moved some heavy elements' by next to nothing, and Bi's in Bi₂Se₃ by over half."], "values": {"sites": {"Sn": {"isomer_shift_mm_per_s": 1.77, "quadrupole_splitting_mm_per_s": -0.25, "Vzz_1e21_V_per_m2": 3.04, "asymmetry": 0, "Vzz_axis": "along c"}}}, "structure": {"origin_choice": 2, "cell": {"a": 4.569, "c": 7.207}, "sites": [["Sr", "2c", 0.25, 0.25, 0.3141], ["Ni", "2a", 0.75, 0.25, 0], ["Sn", "2c", 0.25, 0.25, 0.8275]], "relaxed_in": "r²SCAN", "starting_structure": "a calculated one from the Alexandria database"}, "ground_state": {"method": "r²SCAN", "program": "dft", "energy_above_hull_meV_per_atom": 90, "magnetic_order": "none"}, "notes_on_the_results": {"notes": ["By Löwdin's projections, Sn's valence shell holds 1.36 s and 3.17 p electrons, of which the p orbital along the axis of Vzz holds 1.06 electrons, and the two across it 1.05 each on average. These counts move charge from anions to cations, so they compare only between sites with like neighbours, and to about 0.03 electron. In our tests an imbalance of under 0.2 electron followed the gradient poorly. In a few test crystals an s electron was worth about +3.6 mm/s of shift, and a p electron −0.4.", "The remaining notes are on the crystal's structure and ground state.", "Another structure of this formula, one from OQMD in space group P2_1/c, lies 50 meV per atom below the crystal."]}, "run_times": {"this_property": ["r²SCAN single point with electric field gradients (6 atoms, 2,592 k-points): 12 s on 16 vCPUs (AMD EPYC).", "r²SCAN single point with electric field gradients (6 atoms, 1,176 k-points): 28 s on 4 vCPUs (Intel Xeon).", "r²SCAN single point (6 atoms, 576 k-points): 39 s on 4 vCPUs (Intel Xeon).", "Together these used 7.7 vCPU-minutes."]}}